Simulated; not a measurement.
{"formula": "RbBr", "space_group": "Fm-3m", "property": "relaxed structure and ground state", "method": {"name": "r²SCAN0", "program": "dft", "in_general": "The crystal is relaxed with density functional theory in a plane-wave PAW code, using r²SCAN0, a hybrid of r²SCAN with a quarter of exact exchange, with spin. DFT starts from a learned potential's guess (PET-MAD or PET-OMat) where that lies near the starting structure, and from the starting structure too where the guess goes far. A few collinear magnetic orders are tried wherever a moment survives, and the relaxation keeps the starting symmetry unless such an order lowers it. All this is at 0 K, for perfectly ordered crystals, without zero-point energy, spin–orbit coupling, a Hubbard U or long-range dispersion forces. Here r²SCAN relaxes each crystal first and searches its magnetic orders. r²SCAN0 then relaxes it again on a coarser k-mesh, and its energy is corrected to the usual mesh by the change that r²SCAN shows between the two. In HSE06, where we tested it, that leaves an error of about 2 meV per atom in an insulator, and up to 20 in a metal. Where both functionals give a crystal no moments and a gap of over 0.15 eV, and r²SCAN shows that the coarser mesh displaces its structure, that is corrected in the same way."}, "structure": {"cell": {"a": 6.91}, "sites": [["Rb", "4a", 0, 0, 0], ["Br", "4b", 0.5, 0.5, 0.5]], "relaxed_in": "r²SCAN0", "starting_structure": "a measured one from the Crystallography Open Database", "before_relaxation": {"space_group": "Fm-3m", "cell": {"a": 6.877}, "sites": [["Rb", "4a", 0, 0, 0], ["Br", "4b", 0.5, 0.5, 0.5]]}}, "values": {"volume_Å3_per_atom": 41.24, "density_g_per_cm3": 3.33, "formation_energy_eV_per_atom": -2.05, "band_gap_eV": 6.48, "least_direct_gap_eV": 6.48, "magnetic_order": "none"}, "measured": ["Measured at an unlisted temperature: a = 6.877 Å (source paper unknown; COD 9009737). That cell is probably in the old kX units, and so may be 0.2% too short. The relaxed volume is 1.4% larger.", "That cell is probably in kX units, and so 0.2% too short, which makes its volume 0.6% too small."], "notes_on_the_results": {"notes": ["Relaxed RbBr: space group Fm-3m, 2 atoms in the primitive cell, 41.24 Å³ per atom, 3.33 g/cm³", "Neighbours: Rb has 6 Br at 3.45 Å [RbBr₆ octahedron]. Br has 6 Rb at 3.45 Å.", "Formation energy: −2.050 eV per atom, from bcc Rb (space group Im-3m) and solid Br₂ (space group Cmce).", "Magnetism: no moments.", "r²SCAN had relaxed the crystal to 41.53 Å³ per atom.", "Band gap (r²SCAN0): 6.48 eV, direct, at Γ. On this structure r²SCAN's gap is 4.91 eV, and direct."]}, "run_times": {"this_calculation": ["r²SCAN single point, 3 runs (2 atoms): from 1 s (8×8×8 k-mesh) to 2 s (5×5×5 k-mesh, spin-polarised) on 4 vCPUs (Intel Xeon), summing to 4 s.", "r²SCAN relaxation, 2 runs (2 atoms): 2 s (5×5×5 k-mesh, 4 steps) and 2 s (8×8×8 k-mesh, 2 steps) on 4 vCPUs (Intel Xeon).", "r²SCAN0 relaxation (2 atoms, 4×4×4 k-mesh, 4 steps): 43 s on 16 vCPUs (Intel Xeon).", "r²SCAN single point with band energies, 2 runs (2 atoms, 5×5×5 k-mesh): 2 s (bands at 47 k-points) and 2 s (bands at 2 k-points) on 4 vCPUs (Intel Xeon).", "r²SCAN0 single point (2 atoms, 4×4×4 k-mesh): 2 s on 16 vCPUs (Intel Xeon).", "Together these used 13 vCPU-minutes."]}}